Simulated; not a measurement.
{"formula": "Zr2CoAu", "space_group": "Amm2", "property": "orbital make-up of the electronic states", "method": {"name": "r²SCAN, with Löwdin's projections of the states", "program": "our DFT code", "known_error": "In our tests on 61 crystals, our DFT code and VASP agreed within 0.05 eV on a centre and 1 point on a share nine times in ten, but another choice of orbitals often changes a share by 10 to 60% of itself, and typically moves a centre by 0.1 eV, or by 0.3 for an early metal's d and 0.7 for a metal's p."}, "notes": ["Our DFT code projects the states on free atoms' orbitals, made orthogonal by Löwdin's method, and our own script averages over energy, so counts and shares are approximate.", "A shell's centre is the mean energy of the middle 80% of its filled states, over all its element's atoms, and its marks are the means around their 10% and 90% points. Its count includes its share of the bonds, so a formally empty shell has one too.", "Energies are from the Fermi level, and states are counted down to −12 eV, or −17 for Zr 4d. A shell may have gaps between its marks, so its centre is a mean and needn't be a level. Weight in a distant band can pull a mark far out, and the centre too.", "Densities of states are of both spins, and are converged to about 5%, except beside narrow peaks and in dips. Those at the Fermi level are averaged over about 0.1 eV, so beside a steep edge they take in its tail.", "The rest of the states lies in shells that aren't named, such as most elements' outer s, or in no orbital, as between the atoms. Most metals' empty p shells aren't projected on, so their neighbours' counts and shares take in part of that weight.", "These states are calculated without spin–orbit coupling, which would split Au 5d.", "The remaining notes are on the crystal's structure and ground state.", "r²SCAN puts the magnetic metals Cr, Fe and Co too low in energy beside many of their compounds, so one that has been made can seem unstable, most of all where that element is among its competing phases.", "r²SCAN can give a metal moments that are too large, or that the real one lacks, and can choose the wrong order."], "structure": {"cell": {"a": 4.27, "b": 3.362, "c": 10.347}, "sites": [["Zr", "2a", 0, 0, 0], ["Zr", "2b", 0.5, 0, 0.2918], ["Co", "2a", 0, 0, 0.7438], ["Au", "2b", 0.5, 0, 0.5686]], "relaxed_in": "r²SCAN", "starting_structure": "a calculated one from the Alexandria database"}, "values": {"filled_shells": {"Zr 4d": {"electrons_per_atom": 3.1, "centre_eV": -2.12, "lower_mark_eV": -5.7, "upper_mark_eV": -0.4}, "Co 3d": {"electrons_per_atom": 7.8, "centre_eV": -2.01, "lower_mark_eV": -3.0, "upper_mark_eV": -1.0}, "Au 5d": {"electrons_per_atom": 9.4, "centre_eV": -5.89, "lower_mark_eV": -6.4, "upper_mark_eV": -4.7}}, "states_at_the_fermi_level_per_eV_per_atom": 0.4, "mean_states_per_eV_per_atom_in_ranges_from_the_fermi_level": {"−1.5 to 0 eV": 0.96, "−0.3 to 0 eV": 0.52, "0 to 0.3 eV": 0.51, "0 to 1.5 eV": 0.9}, "shares_at_the_fermi_level_percent": {"Zr 4d": 60, "Co 3d": 10, "Au 5d": 3, "the rest": 27}, "states_at_the_fermi_level_per_eV_per_atom_of_its_element": {"Zr 4d": 0.48, "Co 3d": 0.17, "Au 5d": 0.047}}, "ground_state": {"method": "r²SCAN", "program": "our DFT code", "energy_above_hull_meV_per_atom": 66, "magnetic_order": "antiferromagnetic"}, "notes_on_the_results": {"notes": ["Within 1.5 eV of the Fermi level the density of states, per eV and atom and averaged over about 0.1 eV, is highest (1.59) at the lower end of that range. Within 1.5 eV of the Fermi level it is lowest (0.38) at −0.05 eV."]}, "run_times": {"this_property": ["Our DFT code, r²SCAN single point with density of states (8 atoms, 484 k-points, 3,528-point k-mesh for the density of states, spin-polarised): 73 s on 16 vCPUs (AMD EPYC)."]}}